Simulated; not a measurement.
{"formula": "Ti2VGa", "space_group": "P4/mmm", "property": "magnetocrystalline anisotropy and orbital moments", "method": {"name": "r²SCAN with spin–orbit coupling, in the projected form, by second variation, summed by tetrahedra", "program": "dft", "known_error": "On 20 ferromagnetic metals in our tests, given their measured structures and orders, it had the measured easy direction for 16 and the anisotropy constant within a factor of two for 10, but another order can reverse its sign. r²SCAN has no unique form for spins that can tilt. On 60 random magnets with small cells, in the DFT code but with smearing, older PAW data and coarser k-meshes, the spin–orbit part in its multicollinear form, which we trust less, differed from the projected form's by a median of 21%, and had the other sign for 6. In the projected form, second variation came within 10% of self-consistent runs for 56 of the 58 of those that had both."}, "notes": ["In the calculated order, spins are opposed in all of the V–V pairs at 3.21 Å and in none at 4.55 Å. The real crystal's pattern can be another.", "The anisotropy is for 0 K, and includes the dipolar energy. We haven't tested the orbital moments against measurements.", "The remaining notes are on the crystal's structure and ground state.", "r²SCAN can give a metal moments that are too large, or that the real one lacks, and can choose the wrong order."], "values": {"anisotropy_constant_MJ_per_m3": 0.028, "anisotropy_energy_meV_per_magnetic_atom": 0.011, "easy_axis": "c", "direction_is_clear_of_the_k_point_error": true, "orbital_moments_μB": {"spins along c": {"V": -0.019}, "spins along a": {"V": -0.019}}}, "structure": {"cell": {"a": 3.215, "c": 6.043}, "sites": [["Ti", "2g", 0, 0, 0.247], ["V", "1c", 0.5, 0.5, 0], ["Ga", "1d", 0.5, 0.5, 0.5]], "relaxed_in": "r²SCAN", "starting_structure": "a calculated one from the Alexandria database"}, "ground_state": {"method": "r²SCAN", "program": "dft", "energy_above_hull_meV_per_atom": null, "magnetic_order": "antiferromagnetic"}, "notes_on_the_results": {"notes": ["Spin–orbit coupling is added to the collinear state by second variation. In r²SCAN the spin moments within atomic spheres are V ±1.62 μB.", "The easy axis is c. Spins at right angles to it, along a, cost 0.0107 meV per magnetic atom more, so K = 0.0275 MJ/m³, to within about 0.0024 from the k-points and how they are summed.", "In meV per magnetic atom, the energy along a less that along c is made of +0.0005 from spin–orbit coupling in second variation with smearing, −0.0014 from removing the smearing and +0.0117 from the dipolar fields between the atoms (without a sample's shape). Half the change in each element's spin–orbit energy is Ti −0.0008, V −0.0003, Ga +0.0017. That splits what two elements cause together equally between them, and would add up to the first part if second order were exact. The shares leave out what removing the smearing adds, so they are at best a rough guide to which element causes the anisotropy.", "Orbital moments are means over a site's atoms, projected on orthogonalised (Löwdin) atomic orbitals, in second variation, and positive where parallel to the atom's spin.", "The dipolar part is summed over the spin density of the run without spin–orbit coupling. It leaves out each atom's field on itself, taking an atom to be all the points that lie nearest to it. With touching spheres as the atoms, it would be +0.0115 meV per magnetic atom, in place of +0.0117.", "In its projected form, r²SCAN sees the spin density only along the direction that is being tested, so a tilt of the spins away from that direction has no exchange field.", "The finest k-mesh has 3,456 points. The directions' energies are summed on it by tetrahedra, which have no smearing but converge more slowly with the k-mesh. The density, the spin and orbital moments and the elements' shares have a Gaussian smearing of 0.1 eV. The PAW data and the cutoff, of 429 eV, are the defaults of the DFT code.", "The remaining notes are on the crystal's structure and ground state.", "The energy above the hull isn't given."]}, "run_times": {"this_property": ["r²SCAN single point (8 atoms, 432 k-points, spin-polarised): 31 s on 4 vCPUs (Intel Xeon).", "NumPy and SciPy, dipolar sum over the spin density: 6 s on 4 vCPUs (Intel Xeon).", "r²SCAN single point with force-theorem magnetic anisotropy, continued from the converged state (8 atoms, 432 k-points, 3,456-point k-mesh for the non-self-consistent bands, spin-polarised): 4.1 min on 4 vCPUs (Intel Xeon).", "Together these used 19 vCPU-minutes."]}}